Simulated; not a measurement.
{"material": "amorphous Al₆₄Sr₂₇Si₉ oxide", "nominal_atomic_percent": {"Al": 26.56, "O": 58.51, "Si": 3.73, "Sr": 11.2}, "how_its_cells_were_made": "The learned potential PET-MAD-S 1.6 cooled 6 melts of about 98 atoms (starting temperature 3200 to 4000 K) at 71 to 87 K/ps, with its pressure corrected to DFT's, to 45% of their starting temperature, and then to 300 K in a few ps. VASP, in r²SCAN+rVV10 without spin, then relaxed each glass's atoms and volume at 0 K. Springs kept the hot anions from pairing. So fast a quench leaves more disorder than a real glass has, and the composition may really crystallise or unmix.", "cell": "Number 5 of 6. One cell's values scatter about the glass's.", "atoms_in_the_cell": {"Al": 26, "O": 58, "Si": 4, "Sr": 11}, "structure": {"method": "A learned potential's quench, last relaxed in r²SCAN+rVV10 by our DFT code.", "cubic_cell_side_angstrom": 10.831, "positions_angstrom": {"Al": [[9.97, 0.06, 9.71], [4.21, 8.79, 10.1], [8.89, 6.78, 3.81], [2.5, 6.41, 7.96], [5.1, 4.03, 7.07], [4.79, 5.88, 9.34], [4.57, 8.2, 3.65], [4.26, 1.46, 9.47], [0.25, 9.43, 6.61], [1.99, 10.77, 8.91], [9.33, 1.39, 6.96], [3.69, 3.1, 4.5], [0.05, 5.42, 9.17], [9.81, 2.72, 10.01], [3.63, 5.97, 5.33], [10.45, 9.27, 3.51], [4.08, 0.29, 4.25], [7.8, 4.79, 8.77], [6.77, 2.36, 8.46], [10.26, 6.44, 6.78], [6.79, 10.25, 9.46], [2.57, 6.6, 0.28], [6.44, 1.63, 5.31], [10.26, 1.76, 1.75], [9.41, 5.04, 1.21], [8.22, 0.24, 2.94]], "O": [[3.11, 8.27, 0.5], [9.98, 0.03, 2.88], [4.55, 0.74, 2.61], [2.86, 7.12, 6.39], [2.92, 1.54, 4.72], [3.49, 9.52, 3.93], [5.29, 0.25, 5.49], [9.65, 5.82, 10.44], [0.62, 9.31, 4.91], [7.52, 1.65, 6.92], [5.29, 5.59, 5.9], [10.28, 8.06, 7.37], [0.89, 5.61, 7.45], [1.6, 5.75, 1.39], [7.34, 10.17, 1.8], [6.19, 2.59, 1.52], [7.84, 4.47, 1.88], [9.96, 6.1, 5.1], [10.18, 3.47, 0.95], [9.79, 10.63, 6.5], [1.09, 1.74, 2.24], [4.98, 2.73, 8.38], [7.54, 6.97, 6.56], [4.02, 3.32, 2.74], [9.28, 5.46, 7.98], [5.59, 8.15, 2.25], [5.06, 2.92, 5.66], [6.16, 1.02, 9.53], [1.72, 10.09, 7.33], [0.35, 3.71, 9.4], [8.91, 8.52, 3.88], [5.63, 8.06, 5.09], [8.12, 3.21, 9.5], [3.94, 1.95, 0.37], [10.23, 2.59, 6.06], [2.51, 1.62, 8.93], [0.67, 8.64, 2.3], [8.54, 9.91, 9.7], [9.93, 1.45, 8.6], [5.86, 9.22, 10.7], [7.74, 7.67, 0.8], [8.58, 1.94, 2.38], [0.71, 10.15, 9.96], [6.53, 5.79, 9.45], [6.96, 3.05, 4.04], [7.24, 6.13, 4.13], [2.8, 4.43, 5.2], [3.82, 6.61, 3.7], [1.59, 6.46, 9.58], [6.86, 4.05, 7.47], [6.38, 9.37, 8.04], [3.7, 10.34, 9.43], [4.04, 5.59, 0.05], [9.78, 6.21, 2.43], [4.08, 7.49, 8.88], [3.82, 5.06, 8.03], [9.87, 1.19, 0.17], [7.63, 0.57, 4.5]], "Si": [[7.4, 3.04, 2.49], [6.72, 8.79, 1.27], [6.45, 6.68, 5.46], [4.67, 2.12, 1.81]], "Sr": [[1.93, 3.49, 0.68], [5.62, 5.64, 1.95], [8.0, 7.68, 8.85], [1.54, 3.17, 7.32], [4.15, 9.27, 6.87], [0.63, 1.06, 4.61], [10.17, 8.04, 0.52], [7.62, 9.53, 5.93], [8.47, 4.17, 5.6], [1.25, 6.59, 3.5], [2.26, 10.32, 1.6]]}}, "density": {"method": "The volume that VASP's r²SCAN+rVV10 gave after the learned potential's quench.", "known_error": "It was 4% from the measured density (root mean square) in 45 oxide glasses and dense films.", "g_per_cm3": 3.54}, "thermal_conductivity": {"method": "Calculated by the harmonic theory of Allen and Feldman, in r²SCAN+rVV10 without spin, by our plane-wave PAW DFT code. That relaxed the cell's atoms again at its volume, to 0.003 eV/Å, and found its force constants by perturbation theory, at 500 eV and Γ. They were interpolated to 4×4×4 wavevectors, with the long-ranged forces of the Born charges. A mode's diffusivity sums its couplings to the others by the heat flux, and we gave that sum's delta function a Gaussian's standard deviation of 1.3 meV, which is four spacings of the lower half of the modes. The modes have Bose–Einstein statistics, and the structure is frozen at every temperature. Anharmonicity, the long free paths of sound waves, any electrons' heat and a film's interfaces are left out.", "known_error": "It usually reads low, and it failed its check on films. For about 55 bulk oxide glasses at room temperature, it gave a median 0.8 of the measured value, and 0.65 to 1.1 for eight in ten. About a quarter of those were measured as diffusivities, which we multiplied by our own heat capacities. For 19 oxide and nitride films the median was 0.8 too, but that range was 0.5 to 1.6, and it predicted the changes between one laboratory's films no better than assuming none. In–Zn and In–Ga–Zn oxides read 0.45 to 0.75, and no oxide of Hf or Zr could be checked. Other temperatures are nearly unchecked, and the cold values can be much lower still, as Si₃N₄'s was at 100 K.", "cautions": ["Some of these results are doubtful; see the notes after them."], "at_300_k_w_per_m_k": 0.914, "along_x_y_and_z_at_300_k_w_per_m_k": [0.908, 0.924, 0.911], "by_temperature_w_per_m_k": {"100 K": 0.425, "150 K": 0.612, "200 K": 0.747, "250 K": 0.844, "300 K": 0.914, "400 K": 1.0, "500 K": 1.06, "600 K": 1.09}, "notes_on_the_results": {"cautions": ["In this cell, some interpolated modes away from Γ are imaginary, and are left out."]}}, "dielectric_response": {"method": "Perturbation theory in r²SCAN+rVV10 by our DFT code, on a shifted 2×2×2 mesh, with the ions' part from the harmonic modes at Γ. One soft mode can dominate that part in a cell.", "known_error": "These weren't themselves checked against measurements. In 356 oxide cells both constants were a median 2% above those of a method in VASP, whose static constant erred by about 25% against measured oxides. That one was 1.6 to 1.8 times too high for five of nine films with much La or Zr, and only 0.4 to 0.6 of the four highest measured constants, those of Nb₂O₅, SrTa₂O₆, LaLuO₃ and a bismuth borate.", "electronic_dielectric_constant": 2.82, "static_dielectric_constant": 11.8, "mean_born_charges_e": {"Al": 2.62, "O": -1.85, "Si": 3.08, "Sr": 2.44}}, "run_times": ["r²SCAN+rVV10 relaxation, perturbation theory with a field and Allen–Feldman sums in our DFT code (99 atoms): 388 s on 16 vCPUs (AMD EPYC)."]}